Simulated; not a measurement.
{"reaction": "Zr(OMe)4(CO) → Zr(OMe)4 + CO", "what": "Loss of CO from carbonyltetramethoxozirconium as a neutral molecule, in the gas", "ligands": {"OMe": "methoxo", "CO": "carbonyl"}, "about": "Each species is calculated as one uncharged molecule in vacuum, in its lowest form found, whatever its form in a real solid, liquid or vapour. Molecules are chosen to fill series, and some have never been made.", "series": ["Loss of CO from M(OMe)4(CO) as a neutral molecule, in the gas", "Loss of L from Zr(OMe)4L as a neutral molecule, in the gas", "Loss of CO from Zr(CO)Z4 as a neutral molecule, in the gas"], "method": {"program": "The DFT code, in Gaussian basis sets, with all electrons and scalar relativity (X2C).", "structures": "Shapes, conformers and spins were searched with the learned potential OrbMol-v2. The lowest few of each spin were then relaxed in PBE0-D3(BJ), which also gave the harmonic vibrations. That used x2c-TZVPPall on C and H, and the energies' basis on other atoms.", "energies": "Single points on those structures, each with a search for lower electronic states, in x2c-TZVPPall (quadruple zeta from K on) with added diffuse functions, and with no counterpoise correction. Open shells are unrestricted, and so is a singlet where that lowers it. Each species has the spin that is lowest in ωB97M-V, which is the main method. ωB97M(2) is a double hybrid.", "CCSD(T)": "On restricted Hartree–Fock orbitals, in x2c-TZVPPall, plus MP2's change on going to x2c-QZVPPall with added diffuse functions. Hf to Hg instead have cc-pwCVTZ-PP and cc-pwCVQZ-PP, with core potentials. The valence is correlated, with any shells just under it, and the rest is frozen. It isn't extrapolated to a complete basis.", "thermal_terms": "An ideal gas at 1 bar, of rigid rotors with PBE0-D3(BJ)'s unscaled harmonic vibrations. The entropy of modes under about 100 cm⁻¹ is damped by Grimme's formula. Only one conformer counts, so entropies and free energies of floppy molecules are rough. All the methods share these terms, and the spin–orbit shift.", "charges_and_bond_orders": "Intrinsic charges and spin populations come from the DFT code's own form of intrinsic atomic orbitals, and bond orders are Wiberg–Mayer indices in similar orbitals.", "spin_orbit_coupling": "Its shift is that of self-consistent two-component PBE0, in a triple-zeta basis with spin–orbit core potentials on heavy atoms. A light degenerate radical has its first-order lowering instead, and a free F, Cl or Br atom has its hydride's shift plus that lowering (an atom's from the DFT code's built-in PBE atom)."}, "check_against_measurements": "This reaction counts as unchecked, as the check had too few cases like it. On 25 measured binding enthalpies of neutral ligands (mostly CO on transition metals, and amines and ethers on group 13), ωB97M-V is off by a mean of 13 kJ/mol (12%), and misses the marks that were set beforehand.", "check_of_the_search": "Of 139 random reactions that were searched again, with 2.5 times the effort and other random starts, 0 of 263 species and 2 of 32 saddles came out over 4 kJ/mol lower. The largest fall in a barrier was 41 kJ/mol (13%). The reaction enthalpies moved by a mean of 0.1 kJ/mol (0.04%). That leaves out 1 whose repeat hadn't ended.", "products_less_reactants": {"enthalpy_at_298_K_kJ_per_mol": {"ωB97M-V": 7.8, "PBE0-D3(BJ)": 9.0, "r²SCAN-D4": 10.5, "ωB97M(2)": 6.6, "CCSD(T)": 6.3}, "agreement": "The 5 values agree on its sign. They span 4 kJ/mol, or 54% of ωB97M-V's.", "its_parts_kJ_per_mol": {"ωB97M-V electronic energy": 11.4, "spin–orbit shift": 0.0, "PBE0-D3(BJ) zero-point energy": -2.4, "heating to 298 K": -1.2}, "PBE0-D3(BJ)_entropy_at_298_K_J_per_mol_K": 102, "ωB97M-V_Gibbs_energy_at_1_bar_kJ_per_mol": {"298 K": -23, "500 K": -46, "700 K": -69}, "D3(BJ)_dispersion's_part_of_PBE0's_value_kJ_per_mol": 9.6}, "the_broken_bond_in_PBE0-D3(BJ)": {"ligand": "CO", "distances_Å": {"Zr–C": 2.966}, "bond_order": 0.12, "relaxed_force_constant_N_per_m": 4, "ligand's_intrinsic_charge_e": 0.04, "ligand's_Bader_charge_e": 0.0, "electronic_energy_to_part_the_unrelaxed_fragments_kJ_per_mol": 18, "their_relaxation_afterwards_kJ_per_mol": {"the rest": -5, "the ligand": 0}}, "ceilings_on_the_rate": {"method": "A rough ceiling, as no path was searched: the equilibrium constant, times the rate at which the two products would rejoin if every collision of hard spheres 5 Å across did so, and at most kT/h. A barrier to rejoining, a change of spin or the need to line up makes the real rate lower, perhaps by powers of ten. It's the forward rate alone, in the high-pressure limit, so a small molecule at a reactor's pressure can be far slower, and a surface far faster. The rates aren't checked against measurements, and an error of 10 kJ/mol changes one 8-fold at 300 °C. The methods share their entropies, whose error can be tenfold too, and isn't in the spread.", "200 °C": "In every method it's at the cap that kT/h sets, 10^13.0 per s, so the energies don't limit it.", "300 °C": "In every method it's at the cap that kT/h sets, 10^13.1 per s, so the energies don't limit it.", "400 °C": "In every method it's at the cap that kT/h sets, 10^13.1 per s, so the energies don't limit it."}, "species": [{"species": "Zr(OMe)4(CO)", "name": "carbonyltetramethoxozirconium", "formula": "C5H12O5Zr", "spin": "singlet", "starts_relaxed": {"by the learned potential": 48, "by DFT, until clearly higher": 4}, "in_PBE0-D3(BJ)": {"bonds_to_the_centre": [{"ligand": "OMe", "count": 3, "distances_Å": {"Zr–O": 1.93}, "bond_order": 0.93, "relaxed_force_constant_N_per_m": 344, "ligand's_intrinsic_charge_e": -0.41}, {"ligand": "OMe", "count": 1, "distances_Å": {"Zr–O": 1.94}, "bond_order": 0.89, "relaxed_force_constant_N_per_m": 331, "ligand's_intrinsic_charge_e": -0.41}, {"ligand": "CO", "count": 1, "distances_Å": {"Zr–C": 2.966}, "bond_order": 0.12, "relaxed_force_constant_N_per_m": 4, "ligand's_intrinsic_charge_e": 0.04}], "angles_degrees": {"C–Zr–O": [66, 78, 172], "O–Zr–O": [106, 112, 113]}, "centre's_charge_e": {"intrinsic": 1.57, "Bader": 2.65}, "dipole_moment_D": 0.65, "highest_filled_level_eV": -7.44, "orbital_gap_eV": 6.59, "zero_point_energy_kJ_per_mol": 449.1, "entropy_at_298_K_J_per_mol_K": 619, "strongest_harmonic_infrared_bands_[cm⁻¹,km/mol]": [[513, 301], [520, 153], [1214, 2097], [2995, 510], [3065, 203]], "atoms_Å": "Zr 0.000 0.000 0.000; C -1.884 1.416 2.315; O -1.113 0.924 1.277; H -1.447 2.332 2.726; H -2.898 1.648 1.973; H -1.961 0.685 3.129; C 0.557 2.172 -2.425; O 0.305 1.235 -1.439; H 1.631 2.372 -2.508; H 0.051 3.118 -2.204; H 0.202 1.816 -3.399; C -1.536 -2.592 -1.400; O -0.899 -1.534 -0.777; H -1.764 -3.391 -0.682; H -2.480 -2.269 -1.853; H -0.908 -3.019 -2.189; C 2.880 -0.888 1.352; O 1.741 -0.452 0.700; H 3.544 -1.422 0.664; H 3.437 -0.043 1.773; H 2.628 -1.568 2.175; C -0.641 -2.148 1.942; O -1.078 -3.155 2.183"}}, {"species": "Zr(OMe)4", "name": "tetramethoxozirconium", "formula": "C4H12O4Zr", "spin": "singlet", "starts_relaxed": {"by the learned potential": 32, "by DFT, until clearly higher": 1}, "in_PBE0-D3(BJ)": {"bonds_to_the_centre": [{"ligand": "OMe", "count": 4, "distances_Å": {"Zr–O": 1.925}, "bond_order": 0.95, "relaxed_force_constant_N_per_m": 377, "ligand's_intrinsic_charge_e": -0.4}], "angles_degrees": {"O–Zr–O": [109, 110]}, "centre's_charge_e": {"intrinsic": 1.61, "Bader": 2.65}, "dipole_moment_D": 0.03, "highest_filled_level_eV": -7.53, "orbital_gap_eV": 7.26, "zero_point_energy_kJ_per_mol": 433.3, "entropy_at_298_K_J_per_mol_K": 524, "strongest_harmonic_infrared_bands_[cm⁻¹,km/mol]": [[217, 103], [521, 440], [1214, 2109], [3001, 506], [3067, 322]], "atoms_Å": "Zr 0.000 0.000 0.000; C -1.742 -0.353 2.793; O -1.010 -0.211 1.626; H -2.672 -0.900 2.606; H -1.169 -0.903 3.548; H -2.002 0.626 3.211; C -1.536 -1.560 -2.483; O -0.898 -0.911 -1.440; H -0.898 -2.345 -2.902; H -2.468 -2.024 -2.142; H -1.782 -0.857 -3.287; C 3.031 -1.268 0.408; O 1.761 -0.743 0.234; H 3.212 -2.089 -0.294; H 3.156 -1.656 1.424; H 3.796 -0.502 0.240; C 0.242 3.221 -0.722; O 0.145 1.873 -0.421; H 1.284 3.504 -0.905; H -0.339 3.462 -1.619; H -0.137 3.833 0.103"}}, {"species": "CO", "name": "carbon monoxide", "formula": "CO", "smiles": "[C-]#[O+]", "spin": "singlet"}], "run_times": ["search over shapes, conformers and spins, with the learned potential OrbMol-v2, 3 runs (2 to 23 atoms): 11 to 304 s each on 4 vCPUs (AMD EPYC, Intel Xeon).", "PBE0-D3(BJ) relaxations and vibrations, in the DFT code, 2 runs (21 to 23 atoms): 233 to 798 s each on 8 vCPUs (AMD EPYC).", "single points in four functionals, with PBE0's charges and bond orders, in the DFT code, 2 runs (21 to 23 atoms): 159 to 212 s each on 8 vCPUs (AMD EPYC).", "PBE0-D3(BJ) relaxations and vibrations, in the DFT code (2 atoms): 6 s on 4 vCPUs (AMD EPYC).", "single points in four functionals, with PBE0's charges and bond orders, in the DFT code (2 atoms): 9 s on 4 vCPUs (AMD EPYC).", "PBE0 single points without and with spin–orbit coupling, in the DFT code, 2 runs (21 to 23 atoms): 18 to 30 s each on 8 vCPUs (AMD EPYC).", "CCSD(T) in a triple-zeta basis, and MP2 in a quadruple-zeta one, in the DFT code (23 atoms): 32 s on one H200.", "CCSD(T) in a triple-zeta basis, and MP2 in a quadruple-zeta one, in the DFT code (21 atoms): 537 s on 32 vCPUs (AMD EPYC).", "PBE0 single points without and with spin–orbit coupling, in the DFT code (2 atoms): 3 s on 4 vCPUs (AMD EPYC).", "CCSD(T) in a triple-zeta basis, and MP2 in a quadruple-zeta one, in the DFT code (2 atoms): 3 s on 4 vCPUs (AMD EPYC).", "PBE0-D3(BJ) single points of the two unrelaxed fragments, in the DFT code (21 atoms): 21 s on 8 vCPUs (AMD EPYC)."]}